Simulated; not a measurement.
{"formula": "HfRh6SiP3", "space_group": "P-6", "property": "Bader charges", "method": {"name": "r²SCAN, with Bader's analysis of the density", "program": "our DFT code", "known_error": "In our tests on over 100 crystals, our DFT code's and VASP's mean charges of an element differed by 0.01 e in the median, and by about 0.3 e at most, in perchlorates, where our DFT code's match a calculation with all the electrons."}, "notes": ["Sites are numbered by element in the order of the structure's list, and are given only where an element's atoms differ by 0.05 e or more.", "A Bader charge is not an oxidation state: in a salt it's usually smaller, and in an alloy it also counts how the atoms share the space.", "Our own script averages the atoms' charges, and gives any maximum of the density on a bond between two like atoms of a non-metal or metalloid to those atoms.", "Electrons between the atoms, as in an electride, count as an atom's unless the density has a maximum there.", "The values leave out spin–orbit coupling."], "values": {"mean_charges_e": {"Hf": 1.93, "Rh": -0.36, "Si": 0.71, "P": -0.17}, "charges_of_unlike_sites_e": {"Rh1": -0.21, "Rh2": -0.5}, "mean_basin_volumes_Å3": {"Hf": 13.2, "Rh": 15.3, "Si": 10.0, "P": 13.4}}, "structure": {"cell": {"a": 6.969, "c": 3.685}, "sites": [["Hf", "1a", 0, 0, 0], ["Rh", "3j", 0.4907, 0.0696, 0], ["Rh", "3k", 0.1695, 0.7846, 0.5], ["Si", "1c", "1/3", "2/3", 0], ["P", "3k", 0.367, 0.1709, 0.5]], "relaxed_in": "r²SCAN", "starting_structure": "a calculated one, made by putting other elements into a structure from the Materials Project or the Crystallography Open Database and relaxing it with the learned potential PET-OMat"}, "ground_state": {"method": "r²SCAN", "program": "our DFT code", "energy_above_hull_meV_per_atom": 53, "magnetic_order": "none"}, "run_times": {"this_property": ["Our DFT code, r²SCAN single point with Bader charges (11 atoms, 686 k-points): 62 s on 4 vCPUs (AMD EPYC)."]}}